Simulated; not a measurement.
{"material": "amorphous Bi₆₁Al₃₂Ge₇ oxide", "nominal_atomic_percent": {"Al": 12.62, "Bi": 24.06, "Ge": 2.76, "O": 60.55}, "how_its_cells_were_made": "The learned potential PET-MAD-S 1.6 cooled 6 melts of about 100 atoms (starting temperature 3500 to 4100 K) at 78 to 90 K/ps, with its pressure corrected to DFT's, to 45% of their starting temperature, and then to 300 K in a few ps. VASP, in r²SCAN+rVV10 without spin, then relaxed each glass's atoms and volume at 0 K. Springs kept the hot anions from pairing. So fast a quench leaves more disorder than a real glass has, and the composition may really crystallise or unmix.", "cell": "Number 5 of 6. One cell's values scatter about the glass's.", "atoms_in_the_cell": {"Al": 13, "Bi": 25, "Ge": 3, "O": 63}, "structure": {"method": "A learned potential's quench, last relaxed in r²SCAN+rVV10 by our DFT code.", "cubic_cell_side_angstrom": 11.72, "positions_angstrom": {"Al": [[0.61, 11.59, 4.32], [0.3, 4.68, 1.21], [7.13, 1.79, 2.48], [3.56, 4.77, 5.01], [0.29, 5.29, 4.21], [8.48, 1.61, 8.21], [0.97, 2.24, 0.23], [5.18, 9.41, 10.27], [10.29, 3.08, 10.03], [3.32, 10.41, 3.27], [8.07, 4.98, 9.11], [10.19, 9.99, 2.59], [7.64, 11.1, 10.16]], "Bi": [[6.76, 6.8, 11.54], [1.34, 8.26, 4.46], [0.8, 8.28, 9.28], [3.42, 10.51, 7.47], [7.91, 8.04, 8.2], [7.07, 4.23, 6.01], [9.87, 0.99, 0.99], [7.85, 11.14, 5.24], [8.33, 4.17, 1.18], [0.74, 0.52, 9.46], [3.88, 0.4, 11.42], [1.33, 10.26, 0.91], [10.87, 5.41, 7.5], [6.71, 9.86, 1.91], [6.34, 2.66, 10.31], [9.35, 7.7, 4.44], [4.64, 1.4, 4.85], [4.38, 6.76, 8.31], [9.85, 2.26, 4.76], [10.95, 10.32, 7.01], [1.87, 4.51, 9.8], [1.36, 2.8, 5.91], [10.55, 7.22, 0.79], [5.22, 8.66, 5.13], [3.07, 7.03, 0.5]], "Ge": [[6.12, 6.12, 3.31], [4.14, 2.96, 7.65], [9.99, 9.87, 10.74]], "O": [[11.03, 6.48, 5.1], [0.47, 10.06, 5.26], [7.15, 4.69, 10.7], [7.48, 5.33, 4.12], [1.4, 10.67, 7.96], [7.49, 5.73, 7.53], [9.24, 9.47, 5.79], [11.06, 11.41, 3.09], [10.57, 8.15, 10.5], [2.75, 1.89, 7.7], [4.69, 5.96, 4.35], [8.41, 7.32, 0.99], [0.26, 3.12, 10.52], [0.04, 1.06, 5.51], [11.32, 10.46, 9.75], [4.55, 8.47, 11.58], [5.88, 8.24, 9.08], [10.46, 5.12, 0.45], [4.68, 3.54, 9.21], [8.64, 0.79, 6.66], [8.23, 6.73, 9.74], [8.58, 9.7, 9.51], [3.23, 9.44, 4.95], [10.94, 8.53, 3.28], [9.8, 4.56, 9.22], [3.17, 8.36, 7.73], [8.77, 2.58, 2.67], [0.05, 0.75, 11.71], [3.82, 3.19, 4.32], [7.28, 0.72, 9.18], [11.13, 8.33, 7.61], [11.42, 3.67, 4.6], [9.23, 2.7, 11.46], [7.62, 3.21, 8.6], [0.32, 3.0, 1.61], [2.21, 9.05, 2.67], [10.06, 1.71, 8.97], [1.57, 5.22, 0.06], [9.07, 11.44, 11.12], [1.48, 8.3, 11.72], [5.15, 10.23, 3.51], [4.31, 10.63, 9.38], [0.39, 3.73, 7.51], [8.54, 9.68, 3.11], [6.64, 2.77, 1.11], [0.39, 5.78, 2.56], [1.89, 5.24, 4.94], [6.39, 10.37, 11.09], [3.4, 10.98, 1.45], [6.53, 1.89, 4.12], [7.34, 0.15, 1.96], [3.34, 6.41, 10.09], [2.62, 2.08, 11.51], [2.15, 11.12, 10.74], [0.63, 6.09, 8.96], [5.97, 5.7, 1.63], [6.42, 7.86, 3.45], [9.07, 3.7, 6.11], [6.32, 10.16, 6.25], [2.26, 0.01, 3.81], [3.81, 4.5, 6.79], [5.39, 2.12, 6.73], [10.34, 9.83, 0.83]]}}, "density": {"method": "The volume that VASP's r²SCAN+rVV10 gave after the learned potential's quench.", "known_error": "It was 4% from the measured density (root mean square) in 45 oxide glasses and dense films.", "g_per_cm3": 7.01}, "thermal_conductivity": {"method": "Calculated by the harmonic theory of Allen and Feldman, in r²SCAN+rVV10 without spin, by our plane-wave PAW DFT code. That relaxed the cell's atoms again at its volume, to 0.003 eV/Å, and found its force constants by perturbation theory, at 500 eV and Γ. They were interpolated to 4×4×4 wavevectors, with the long-ranged forces of the Born charges. A mode's diffusivity sums its couplings to the others by the heat flux, and we gave that sum's delta function a Gaussian's standard deviation of 0.94 meV, which is four spacings of the lower half of the modes. The modes have Bose–Einstein statistics, and the structure is frozen at every temperature. Anharmonicity, the long free paths of sound waves, any electrons' heat and a film's interfaces are left out.", "known_error": "It usually reads low, and it failed its check on films. For about 55 bulk oxide glasses at room temperature, it gave a median 0.8 of the measured value, and 0.65 to 1.1 for eight in ten. About a quarter of those were measured as diffusivities, which we multiplied by our own heat capacities. For 19 oxide and nitride films the median was 0.8 too, but that range was 0.5 to 1.6, and it predicted the changes between one laboratory's films no better than assuming none. In–Zn and In–Ga–Zn oxides read 0.45 to 0.75, and no oxide of Hf or Zr could be checked. Other temperatures are nearly unchecked, and the cold values can be much lower still, as Si₃N₄'s was at 100 K.", "at_300_k_w_per_m_k": 0.496, "along_x_y_and_z_at_300_k_w_per_m_k": [0.489, 0.503, 0.497], "by_temperature_w_per_m_k": {"100 K": 0.277, "150 K": 0.361, "200 K": 0.422, "250 K": 0.465, "300 K": 0.496, "400 K": 0.535, "500 K": 0.556, "600 K": 0.569}}, "dielectric_response": {"method": "Perturbation theory in r²SCAN+rVV10 by our DFT code, on a shifted 2×2×2 mesh, with the ions' part from the harmonic modes at Γ. One soft mode can dominate that part in a cell.", "known_error": "These weren't themselves checked against measurements. In 356 oxide cells both constants were a median 2% above those of a method in VASP, whose static constant erred by about 25% against measured oxides. That one was 1.6 to 1.8 times too high for five of nine films with much La or Zr, and only 0.4 to 0.6 of the four highest measured constants, those of Nb₂O₅, SrTa₂O₆, LaLuO₃ and a bismuth borate.", "electronic_dielectric_constant": 4.42, "static_dielectric_constant": 20.6, "mean_born_charges_e": {"Al": 2.8, "Bi": 3.91, "Ge": 3.45, "O": -2.29}}, "run_times": ["r²SCAN+rVV10 relaxation, perturbation theory with a field and Allen–Feldman sums in our DFT code (104 atoms): 693 s on 16 vCPUs (AMD EPYC)."]}